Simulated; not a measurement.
{"formula": "TlPbPS4", "space_group": "P2_1/m", "property": "electric field gradients and quadrupole couplings", "method": {"name": "r²SCAN+rVV10", "program": "dft", "known_error": "In our tests on 74 crystals, 83 quadrupole couplings of various elements lay typically 10% from the measured ones, and within 25% four times in five, though small ones can be far off."}, "notes": ["The gradients are for atoms at rest. Vzz is the tensor's principal value of largest size. A coupling is the size of eQVzz/h, for the isotope's tabulated quadrupole moment Q (Stone, IAEA, INDC(NDS)-0833, 2021). A site's number counts its element's sites in the structure's order.", "Spin–orbit coupling is left out, which can move the gradients at and beside Tl and Pb. In our tests it moved some heavy elements' by next to nothing, and Bi's in Bi₂Se₃ by over half.", "We haven't compared a gradient at Tl and Pb with measurement, so the known error doesn't cover it.", "The remaining notes are on the crystal's structure and ground state.", "The gap in r²SCAN+rVV10 is typically 20 to 30% too narrow, by our tests.", "With spin–orbit coupling a gap in r²SCAN+rVV10 is usually too narrow, so it needn't be nearer the real one than the gap without."], "caution": "Some of these results are doubtful; see the notes after them.", "structure": {"cell": {"a": 6.483, "b": 6.576, "c": 8.638, "beta": 108.47}, "sites": [["Tl", "2e", 0.2126, 0.25, 0.4222], ["Pb", "2e", 0.2635, 0.25, 0.9558], ["P", "2e", 0.6941, 0.25, 0.7966], ["S", "2e", 0.8631, 0.25, 0.043], ["S", "2e", 0.8982, 0.25, 0.6596], ["S", "4f", 0.5063, 0.5018, 0.255]], "relaxed_in": "r²SCAN+rVV10", "starting_structure": "a calculated one from the Alexandria database"}, "values": {"sites": {"Tl": {"Vzz_1e21_V_per_m2": 4.41, "asymmetry": 0.86}, "Pb": {"Vzz_1e21_V_per_m2": 17.1, "asymmetry": 0.59}, "P": {"Vzz_1e21_V_per_m2": 0.67, "asymmetry": 0.59}, "S1": {"Vzz_1e21_V_per_m2": 16.4, "asymmetry": 0.2, "Vzz_axis": "towards a neighbouring P", "isotope": "33S", "quadrupole_coupling_size_MHz": 27.5, "highest_NQR_line_MHz": 13.9}, "S2": {"Vzz_1e21_V_per_m2": 17.0, "asymmetry": 0.19, "Vzz_axis": "towards a neighbouring P", "isotope": "33S", "quadrupole_coupling_size_MHz": 28.6, "highest_NQR_line_MHz": 14.4}, "S3": {"Vzz_1e21_V_per_m2": 15.7, "asymmetry": 0.06, "Vzz_axis": "towards a neighbouring P", "isotope": "33S", "quadrupole_coupling_size_MHz": 26.3, "highest_NQR_line_MHz": 13.1}}}, "ground_state": {"method": "r²SCAN+rVV10", "program": "dft", "energy_above_hull_meV_per_atom": 0, "magnetic_order": "none"}, "notes_on_the_results": {"notes": ["By Löwdin's projections, S1's p orbital along the axis of Vzz holds 1.21 electrons, and the two across it 1.69 each on average; S2's p orbital along the axis of Vzz holds 1.19 electrons, and the two across it 1.69 each on average; S3's p orbital along the axis of Vzz holds 1.20 electrons, and the two across it 1.66 each on average. These counts move charge from anions to cations, so they compare only between sites with like neighbours, and to about 0.03 electron. In our tests such counts followed large changes of a gradient, but not always those of about 10%.", "Where the asymmetry is near 1, Vzz's sign and axis say little."]}, "run_times": {"this_property": ["r²SCAN+rVV10 single point with electric field gradients (14 atoms, 120 k-points): 12 s on 16 vCPUs (Intel Xeon).", "r²SCAN+rVV10 single point (14 atoms, 120 k-points): 13 s on 16 vCPUs (Intel Xeon).", "Together these used 6.7 vCPU-minutes."]}}